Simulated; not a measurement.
{"conductor": "Al3Zr (D023)", "space_group": "I4/mmm (139)", "shape": "a free-standing wire along [100]", "atoms_in_the_bare_cut's_repeat": "Al12Zr4", "nominal_diameter_nm_at_r²SCAN's_lattice": 0.94, "series": ["The wires of Al3Zr (D023) along [100]"], "about": "The ballistic conductance counts the channels that are open along the current, with the atoms at rest. It's the most that this perfect periodic structure could pass, with ideal contacts, and isn't a resistivity: a real line conducts far less once it's longer than a mean free path, and roughness can scatter its surface's states most.", "method": "Plane-wave PAW DFT in VASP, in r²SCAN, PBEsol, RPBE and PBEsol+SOC, at 450 eV, with the datasets Al and Zr_sv, about 11 Å of vacuum and no dipole correction. The structure is r²SCAN's, and in PBEsol and RPBE it's scaled evenly to that method's own bulk volume, without being relaxed again. PBEsol+SOC adds spin–orbit coupling to PBEsol's converged potential from a run with no spin, without further self-consistency. The self-consistent run, which gives the work function, has a Gaussian smearing of 0.06 eV, and k-points that span 60 Å or more. In its fixed potential we took the bands and their slopes at 48 k-points in r²SCAN, on a mesh that is 3 times as fine near the Fermi level. Our own script then continued each level linearly across its cell of that mesh, found the chemical potential at 300 K, and averaged the number of open channels over the electrons' energies. The bulk's values are calculated likewise, along the same direction. The nominal diameter and cross-section are those of a cylinder that holds the conductor's atoms at the bulk's mean volume for an atom. The excess energy is at 0 K, over as much of the bulk crystal as its atoms make. 1 fΩ m² is 10⁻¹⁵ Ω m², and one quantum is 77.5 µS.", "structure_found_by": "Of the round cuts of about this diameter through the crystal, we took the one that breaks the fewest bonds for its girth and keeps near the formula, by a count of bonds and not by DFT. It keeps r²SCAN's bulk lattice along its axis, in the shortest repeat. PBEsol relaxed all its atoms, both as cut and from a shaken start with no symmetry. The shaken one ended no lower, to within 6 meV, so r²SCAN then relaxed the other. Longer repeats and other packings weren't searched, so it needn't be the lowest form, and a real wire might reconstruct or break up. r²SCAN's relaxation has 0.1 eV of smearing, and k-points that span 80 Å or more. With those it also tried a start with parallel moments and one with mixed signs. The cell is 0.015 eV lower with moments, so it was relaxed again with them, and the other methods start from those. Each method's final run also started from larger moments, whose state is taken, with no further relaxation, if it's over 3 meV lower. r²SCAN was also searched again with its final run's settings, from parallel and mixed moments, and the lowest settled state is taken if it's over 3 meV lower, in that method alone and with no further relaxation. Another magnetic order may be lower still.", "tests": "Our sums gave free electrons' exact conductance within 1% in one, two and three dimensions, but they can miscount at a node or a small gap, usually upwards, unless the mesh there is very fine. Several metals' bulk conductances are within about 1% of those that a second code, our DFT code, gave by another method, and CoSi's and CuAl2's within 3%. A finer mesh moved most tested bulks' by at most about 1%. In six wires, of Cu, Ru, Mo, NiAl, CoSi and NbAs, a cutoff of 600 eV, 5 Å more vacuum or denser k-points in the self-consistent run moved r²SCAN's conductance by at most 1.3%, its excess energy by 0.2% and its work function by 0.09 eV (2%). Two other settings matter more. ", "lab_check": "The conductance hasn't been checked against measurements. The work functions missed our check, on 24 clean faces of ten elements, in films of 1.5 nm or more, against Derry, Kern and Worth's recommended values (as arXiv:1902.07811 quotes them). On average r²SCAN's were 0.28 eV (5.9%) off, PBEsol's 0.20 eV (4.2%) and RPBE's 0.41 eV (8.7%), mostly too low, where our mark was 5%. Their changes between faces were 38 to 43% off, against a mark of 35%, though about 89% had the right sign.", "doubts": ["Some of these results are doubtful; see the notes after them."], "results": {"r²SCAN": {"ballistic_conductance_along": {"[100]": {"in_quanta_of_2e2_over_h": 4.26, "per_area_of_the_cross_section_per_fOhm_m2": 0.479, "the_bulk's_per_fOhm_m2": 0.435, "over_the_bulk's": 1.1, "quanta_with_the_chemical_potential_shifted_by_eV": {"-0.2": 4.6, "-0.1": 4.04, "+0.1": 5.16, "+0.2": 5.34}, "percent_in_the_up_spin": 64, "conductivity_over_the_bulk's_if_all_states_had_one_lifetime": 0.561}}, "density_of_states_at_the_chemical_potential_per_eV_and_atom_of_the_conductor": 0.54, "the_bulk's_density_of_states": 0.238, "work_function_eV": 3.78, "excess_energy_eV_per_atom": 0.916, "excess_energy_per_nominal_surface_J_m2": 2.0, "moments_in_the_atoms'_spheres_muB": {"least": -0.01, "most": 0.12, "sum": 0.36}}, "PBEsol": {"lengths_scaled_by": 0.9977, "ballistic_conductance_along": {"[100]": {"in_quanta_of_2e2_over_h": 6.07, "per_area_of_the_cross_section_per_fOhm_m2": 0.687, "the_bulk's_per_fOhm_m2": 0.442, "over_the_bulk's": 1.56, "quanta_with_the_chemical_potential_shifted_by_eV": {"-0.2": 4.43, "-0.1": 3.8, "+0.1": 5.87, "+0.2": 5.11}, "percent_in_the_up_spin": 57, "conductivity_over_the_bulk's_if_all_states_had_one_lifetime": 0.667}}, "density_of_states_at_the_chemical_potential_per_eV_and_atom_of_the_conductor": 1.07, "the_bulk's_density_of_states": 0.256, "work_function_eV": 3.8, "excess_energy_eV_per_atom": 0.937, "excess_energy_per_nominal_surface_J_m2": 2.05, "moments_in_the_atoms'_spheres_muB": {"least": 0.0, "most": 0.07, "sum": 0.22}}, "RPBE": {"lengths_scaled_by": 1.0113, "ballistic_conductance_along": {"[100]": {"in_quanta_of_2e2_over_h": 5.37, "per_area_of_the_cross_section_per_fOhm_m2": 0.591, "the_bulk's_per_fOhm_m2": 0.428, "over_the_bulk's": 1.38, "quanta_with_the_chemical_potential_shifted_by_eV": {"-0.2": 4.5, "-0.1": 3.89, "+0.1": 6.09, "+0.2": 4.62}, "percent_in_the_up_spin": 65, "conductivity_over_the_bulk's_if_all_states_had_one_lifetime": 0.605}}, "density_of_states_at_the_chemical_potential_per_eV_and_atom_of_the_conductor": 0.93, "the_bulk's_density_of_states": 0.261, "work_function_eV": 3.67, "excess_energy_eV_per_atom": 0.808, "excess_energy_per_nominal_surface_J_m2": 1.72, "moments_in_the_atoms'_spheres_muB": {"least": 0.0, "most": 0.11, "sum": 0.34}}, "PBEsol+SOC": {"lengths_scaled_by": 0.9977, "ballistic_conductance_along": {"[100]": {"in_quanta_of_2e2_over_h": 6.0, "per_area_of_the_cross_section_per_fOhm_m2": 0.679, "the_bulk's_per_fOhm_m2": 0.441, "over_the_bulk's": 1.54, "quanta_with_the_chemical_potential_shifted_by_eV": {"-0.2": 4.29, "-0.1": 3.47, "+0.1": 5.75, "+0.2": 4.76}, "conductivity_over_the_bulk's_if_all_states_had_one_lifetime": 0.618}}, "density_of_states_at_the_chemical_potential_per_eV_and_atom_of_the_conductor": 1.22, "the_bulk's_density_of_states": 0.256}}, "agreement_on_the_conductance_per_area": {"[100]": {"range_across_methods_as_percent_of_their_mean": 34, "it_is": "above the bulk's in every method"}}, "inside_the_wire": {"about": "In r²SCAN. The shares of the conductance along [100] weigh each state by its projections on the atoms' spheres, which favour d orbitals.", "a_bond_joins_atoms_of_the_ideal_cut_within_A": 3.4, "percent_of_the_bulk's_bonds_lost": 31, "mean_change_in_a_bond's_length_percent": -2.0, "widest_distance_across_between_nuclei_A": 8.3, "percent_of_atoms_that_lost_a_bond": 88, "percent_of_the_conductance_on_those": 99}, "structure_in_r²SCAN": {"repeat_A": [[3.998, 0.0, 0.0]], "currents'_directions": {"[100]": [1.0, 0.0, 0.0]}, "atoms_A": [["Al", 1.999, 4.825, 9.305], ["Al", 0.0, 4.825, 7.334], ["Zr", 0.0, 2.886, 9.393], ["Al", 1.999, 2.768, 7.321], ["Zr", 0.0, 6.764, 9.393], ["Al", 1.999, 6.882, 7.321], ["Al", 0.0, 4.825, 11.505], ["Al", 1.999, 3.017, 11.374], ["Al", 1.999, 4.825, 5.289], ["Al", 1.999, 6.632, 11.374], ["Al", 1.999, 0.817, 9.209], ["Zr", 0.0, 2.824, 5.429], ["Al", 0.0, 0.736, 7.413], ["Zr", 0.0, 6.826, 5.43], ["Al", 1.999, 8.833, 9.209], ["Al", 0.0, 8.915, 7.413]], "their_moments_muB": [0.0, -0.01, 0.02, 0.0, 0.02, 0.0, 0.0, 0.02, -0.01, 0.02, 0.02, 0.13, 0.0, 0.13, 0.02, 0.0]}, "notes_on_the_results": {"doubts": ["It has moments in r²SCAN, unlike the bulk in these runs. r²SCAN tends to overestimate a metal's moments, so they may be too large or spurious.", "Its moments gain only 15 meV, on few k-points, and weren't checked on denser ones, which removed some such gains in other wires.", "PBEsol's state has some spin, which PBEsol+SOC leaves out, so their difference needn't have the size, or even the sign, of spin–orbit coupling's own effect."]}, "run_times": ["r²SCAN relaxation of a bulk crystal, in VASP, 2 runs (8 atoms): 1,002 to 1,015 s each on 16 vCPUs (Intel Xeon).", "r²SCAN bands of a bulk crystal, in VASP (8 atoms): 2,958 s on 32 vCPUs (AMD EPYC).", "PBEsol relaxation of a bulk crystal, in VASP, 2 runs (8 atoms): 116 to 493 s each on 16 vCPUs (AMD EPYC).", "PBEsol bands of a bulk crystal, in VASP (8 atoms): 1,042 s on 32 vCPUs (Intel Xeon).", "RPBE relaxation of a bulk crystal, in VASP, 2 runs (8 atoms): 124 to 1,514 s each on 16 vCPUs (AMD EPYC, Intel Xeon).", "RPBE bands of a bulk crystal, in VASP (8 atoms): 1,830 s on 32 vCPUs (AMD EPYC).", "PBEsol bands with spin–orbit coupling of a bulk crystal, in VASP (8 atoms): 4,928 s on 32 vCPUs (Intel Xeon).", "PBEsol relaxation of a wire, in VASP, 2 runs (16 atoms): 67 to 96 s each on 32 vCPUs (AMD EPYC, Intel Xeon).", "r²SCAN relaxation of a wire, in VASP, 2 runs (16 atoms): 303 to 318 s each on 32 vCPUs (AMD EPYC, Intel Xeon).", "r²SCAN single point of a wire, in VASP, 5 runs (16 atoms): 278 to 734 s each on 32 vCPUs (AMD EPYC, Intel Xeon).", "r²SCAN bands of a wire, in VASP (16 atoms): 1,372 s on 32 vCPUs (AMD EPYC).", "r²SCAN single point of a bulk crystal, in VASP (8 atoms): 1,244 s on 16 vCPUs (AMD EPYC).", "PBEsol bands of a wire, in VASP (16 atoms): 637 s on 32 vCPUs (AMD EPYC).", "PBEsol single point of a wire, in VASP (16 atoms): 98 s on 32 vCPUs (AMD EPYC).", "PBEsol single point of a bulk crystal, in VASP (8 atoms): 661 s on 16 vCPUs (AMD EPYC).", "RPBE bands of a wire, in VASP (16 atoms): 683 s on 32 vCPUs (AMD EPYC).", "RPBE single point of a wire, in VASP (16 atoms): 164 s on 32 vCPUs (AMD EPYC).", "RPBE single point of a bulk crystal, in VASP (8 atoms): 470 s on 16 vCPUs (Intel Xeon).", "PBEsol bands with spin–orbit coupling of a wire, in VASP (16 atoms): 1,166 s on 32 vCPUs (AMD EPYC)."]}